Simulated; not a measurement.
{"formula": "PmAlH6", "space_group": "R-3m", "property": "refractive index and optical absorption", "method": {"name": "r²SCAN by independent particles, moved to HSE06's gap, without excitons, local fields, phonons or spin–orbit coupling", "program": "our DFT code", "known_error": "We have no test with 4f electrons held in the core, and in our tests on 54 other crystals with direct gaps over 1.2 eV, it missed the refractive index measured below the gap by 3% on average."}, "notes": ["The 4f electrons of Pm are held in the core, so every transition from or to them is missing, and the real crystal can absorb light below these onsets.", "The onsets share the error of HSE06's gap. In our tests on six semiconductors with 4f electrons in the core, HSE06's gap was narrower than the measured one, mostly an edge of absorption, by 0.35 eV on average and by up to 0.6.", "Coordinates of k are in the reciprocal axes of the conventional cell.", "The remaining notes are on the crystal's structure and ground state.", "Pm is calculated as trivalent, with its 4f electrons held in the core, so their moment and levels are left out. Its PAW file is pslibrary's, regenerated with an added f projector that was set by agreement with VASP.", "The gap in r²SCAN is usually too narrow, but the 4f levels that are left out, above all Pr's and Tb's, can really lie inside a wide gap, and make the real one narrower still."], "structure": {"cell": {"a": 6.385, "c": 6.141}, "sites": [["Pm", "3a", 0, 0, 0], ["Al", "3b", 0, 0, 0.5], ["H", "18h", 0.1197, 0.8803, 0.6774]], "relaxed_in": "r²SCAN", "starting_structure": "a calculated one, made by putting other elements into a structure from the Materials Project or the Crystallography Open Database and relaxing it with the learned potential PET-OMat"}, "values": {"refractive_index_at_long_wavelengths": 2.36, "electronic_permittivity": 5.55, "refractive_index_at_589_nm": 2.49, "refractive_index_at_589_nm_by_polarisation": {"across c": 2.48, "along c": 2.5}, "birefringence_at_long_wavelengths": 0.021, "birefringence_at_589_nm": 0.015, "abbe_number": 14, "onset_of_direct_absorption_at_1_per_μm_eV": 3.77, "onset_above_band_gap_eV": 0.74, "onset_of_direct_absorption_at_10_per_μm_eV": 4.0, "direct_absorption_at_589_nm_per_μm": 0, "efficiency_of_an_ideal_solar_cell_0.5_μm_thick_by_direct_absorption_percent": 0.3}, "ground_state": {"method": "r²SCAN", "program": "our DFT code", "energy_above_hull_meV_per_atom": 0, "magnetic_order_without_4f_moments": "none"}, "notes_on_the_results": {"notes": ["Every transition is moved up by 0.54 eV, which makes the least direct gap 3.77 eV, as in HSE06. The band gap in HSE06 is 3.03 eV, and without phonons nothing is absorbed between the two.", "The transition across r²SCAN's least direct gap, at a point near k = (0.37, 0.37, 0), is weak: its Kane energy 2|p|²/m is 0.91 eV, as a mean over polarisations (1.3 across c and 0.19 along c). The first transition at that point whose mean Kane energy is 1 eV or more lies 1.14 eV higher.", "The polarisations' onsets lie close together: their spread, from where one reaches 1 per μm to where all do, is 0.08 eV.", "Up to 11 eV, the mean ε₂, smoothed by 0.1 eV, has peaks of 11 at 4.8 eV, 7.6 at 6.2 eV and 5.6 at 7.9 eV.", "Sunlight (AM1.5G) offers 1.7 mA/cm² above the band gap of 3.03 eV, of which a film 500 nm thick on a mirror, with no reflection at its front, absorbs 0.1 by direct transitions. With only the radiative loss of a perfect absorber with that gap, a film's efficiency would be 0.3%. With so indirect a gap a real film also absorbs with a phonon's help, as silicon does, and could be far more efficient."]}, "run_times": {"this_property": ["Our DFT code, HSE06 single point with band energies (8 atoms, 128 k-points, bands at 3 k-points): 21 s on 16 vCPUs (Intel Xeon).", "Our DFT code, r²SCAN single point with independent-particle optics (8 atoms, 250 k-points, 35 bands, k·p interpolation between the k-points): 17 s on 4 vCPUs (Intel Xeon).", "Our DFT code, r²SCAN single point with independent-particle optics (8 atoms, 250 k-points, 1 k-point for the optics, 17 empty bands): 5 s on 4 vCPUs (Intel Xeon).", "Together these used 7.1 vCPU-minutes."]}}